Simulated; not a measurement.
{"formula": "HfSnSi2O7", "space_group": "C2", "property": "orbital make-up of the electronic states", "method": {"name": "r²SCAN, with Löwdin's projections of the states", "program": "our DFT code", "known_error": "In our tests on 61 crystals, our DFT code and VASP agreed within 0.05 eV on a centre and 1 point on a share nine times in ten, but another choice of orbitals often changes a share by 10 to 60% of itself, and typically moves a centre by 0.1 eV, or by 0.3 for an early metal's d and 0.7 for a metal's p."}, "notes": ["Our DFT code projects the states on free atoms' orbitals, made orthogonal by Löwdin's method, and our own script averages over energy, so counts and shares are approximate.", "A shell's centre is the mean energy of the middle 80% of its filled states, over all its element's atoms, and its marks are the means around their 10% and 90% points. Its count includes its share of the bonds, so a formally empty shell has one too.", "What a shell has below the lowest energy that is counted, as in the 2s bands of N, O and F, is left out, so its count can be short.", "Energies are from the valence-band top, and states are counted down to −12 eV, or −17 for Sn 5s. A shell may have gaps between its marks, so its centre is a mean and needn't be a level. Weight in a distant band can pull a mark far out, and the centre too.", "The shares of the highest filled and the lowest empty state are means over any states that are degenerate with them. Those within 0.3 eV can differ, since a flatter band nearby can outweigh that state.", "The rest of the states lies in shells that aren't named, such as most elements' outer s, or in no orbital, as between the atoms. Most metals' empty p shells aren't projected on, so their neighbours' counts and shares take in part of that weight.", "These states are calculated without spin–orbit coupling, which would split Hf 5d and Sn 5p.", "The remaining notes are on the crystal's structure and ground state.", "The gap in r²SCAN is typically 20 to 30% too narrow, by our tests."], "values": {"filled_shells": {"Hf 5d": {"electrons_per_atom": 1.7, "centre_eV": -5.04, "lower_mark_eV": -7.4, "upper_mark_eV": -2.5}, "Sn 5s": {"electrons_per_atom": 1.8, "centre_eV": -3.43, "lower_mark_eV": -7.9, "upper_mark_eV": -0.2}, "Sn 5p": {"electrons_per_atom": 0.9, "centre_eV": -4.49, "lower_mark_eV": -6.6, "upper_mark_eV": -1.8}, "Si 3p": {"electrons_per_atom": 0.9, "centre_eV": -5.86, "lower_mark_eV": -7.9, "upper_mark_eV": -3.6}, "O 2p": {"electrons_per_atom": 5.1, "centre_eV": -4.18, "lower_mark_eV": -7.3, "upper_mark_eV": -2.1}}, "shares_within_0.3_eV_of_the_valence_band_top_percent": {"O 2p": 46, "Sn 5s": 42, "Sn 5p": 3, "Hf 5d": 3, "Si 3p": 1, "the rest": 4}, "shares_within_0.3_eV_of_the_conduction_band_bottom_percent": {"Sn 5p": 75, "O 2p": 11, "Si 3p": 2, "Hf 5d": 2, "the rest": 10}, "shares_of_the_highest_filled_state_percent": {"O 2p": 47, "Sn 5s": 40, "Hf 5d": 4, "Sn 5p": 3, "Si 3p": 2, "the rest": 4}, "shares_of_the_lowest_empty_state_percent": {"Sn 5p": 77, "O 2p": 11, "Si 3p": 2, "the rest": 10}}, "structure": {"cell": {"a": 7.013, "b": 8.667, "c": 4.661, "beta": 100.49}, "sites": [["Hf", "2a", 0, 0, 0], ["Sn", "2a", 0, 0.3931, 0], ["Si", "4c", 0.2111, 0.6812, 0.428], ["O", "2b", 0, 0.6268, 0.5], ["O", "4c", 0.1373, 0.1926, 0.2632], ["O", "4c", 0.1808, 0.8404, 0.2381], ["O", "4c", 0.2081, 0.0447, 0.7575]], "relaxed_in": "r²SCAN", "starting_structure": "a calculated one from the Open Quantum Materials Database"}, "ground_state": {"method": "r²SCAN", "program": "our DFT code", "energy_above_hull_meV_per_atom": 97, "magnetic_order": "none"}, "run_times": {"this_property": ["Our DFT code, r²SCAN single point with density of states (11 atoms, 150 k-points, 1,452-point k-mesh for the density of states): 30 s on 16 vCPUs (AMD EPYC)."]}}